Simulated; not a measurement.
{"formula": "CsKC4N6", "space_group": "C2/c", "property": "spin–orbit splittings at the band edges", "method": {"name": "r²SCAN with spin–orbit coupling", "program": "dft", "known_error": "In our tests on 11 semiconductors with no atom heavier than tellurium, r²SCAN's split-off energies were typically 5% under the measured ones (in Carrier and Wei, arXiv:cond-mat/0403409), while its gaps are usually too narrow, and its spin splittings have had only one test against measurement (Sakano et al., arXiv:1205.3005)."}, "notes": ["The bands, and so the gap, were made self-consistent with spin–orbit coupling, with no atom moved.", "The crystal has an inversion, which with time reversal keeps every level twofold, so no band's spins are split.", "Coordinates of k are in the reciprocal axes of the conventional cell.", "The remaining notes are on the crystal's structure and ground state.", "The gap in r²SCAN is typically 20 to 30% too narrow, by our tests."], "structure": {"cell": {"a": 13.958, "b": 9.933, "c": 14.553, "beta": 117.99}, "sites": [["Cs", "8f", 0.1869, 0.0685, 0.4159], ["K", "8f", 0.0459, 0.2496, 0.6319], ["C", "8f", 0.0169, 0.4015, 0.1092], ["C", "8f", 0.1114, 0.0959, 0.1231], ["C", "8f", 0.1735, 0.3905, 0.2617], ["C", "8f", 0.2458, 0.3024, 0.8855], ["N", "8f", 0.0637, 0.0372, 0.1587], ["N", "8f", 0.0636, 0.3615, 0.4598], ["N", "8f", 0.1043, 0.4571, 0.181], ["N", "8f", 0.1534, 0.1611, 0.0736], ["N", "8f", 0.1569, 0.2642, 0.8577], ["N", "8f", 0.2419, 0.3401, 0.3366]], "relaxed_in": "r²SCAN", "starting_structure": "a calculated one from the Materials Cloud three-dimensional crystals database, as copied in the data set Massive Atomic Diversity"}, "values": {"r²SCAN_gap_without_the_coupling_eV": 4.81, "r²SCAN_gap_with_the_coupling_eV": 4.81, "valence_top_at": "near k = (0.67, 0, −0.17)", "conduction_bottom_at": "Γ", "valence_spin_splitting_meV": 0, "valence_spin_splitting_coefficient_α_eV_Å": 0, "conduction_spin_splitting_meV": 0, "conduction_spin_splitting_coefficient_α_eV_Å": 0}, "ground_state": {"method": "r²SCAN", "program": "dft", "energy_above_hull_meV_per_atom": 124, "magnetic_order": "none"}, "notes_on_the_results": {"notes": ["Without the coupling, neither edge is a threefold level that lies clear of the other bands, so no split-off energy is given."]}, "run_times": {"this_property": ["r²SCAN+SOC single point with band energies (48 atoms, 15 k-points, with a search for the band edges over many further k-points): 43 s on 16 vCPUs (AMD EPYC)."]}}